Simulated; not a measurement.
{"formula": "ScZrRuRh", "space_group": "P4mm", "property": "relaxed structure and formation energy", "method": {"name": "r²SCAN", "program": "dft", "known_error": "On alloys and other crystals with few anions or none in our tests, it missed measured formation enthalpies by 0.05 eV per atom and volumes by 1.5% on average. Its competing phases and elements may have used any of our builds. Put on one zero, their energies agreed within 0.13 meV per atom in nine of ten, but about one magnetic run in fifty ended in another state."}, "notes": ["A learned potential took the relaxation's first steps, and DFT finished it. No distortion of lower symmetry was looked for, except any that an order of spins or orbitals brings, so the crystal may be unstable against one.", "The hull is built from a list of measured and predicted phases of these elements, in the same method. Most of those were relaxed by a learned potential and then loosely by DFT, which in a few left the potential's cell as it was.", "In our tests the cohesive energies of 22 transition metals missed by 0.4 eV per atom on average, and a compound carries its elements' errors in proportion.", "The states at the Fermi level are averaged over about 0.1 eV.", "Our list of phases has no other structure of this formula, so none was compared."], "values": {"formation_energy_eV_per_atom": -0.868, "energy_above_hull_meV_per_atom": 29, "cohesive_energy_eV_per_atom": 6.23, "band_gap_eV": 0.0, "states_at_fermi_level_per_eV_per_atom": 0.31, "unenhanced_sommerfeld_coefficient_mJ_per_K2_per_mol_of_atoms": 0.72, "density_g_per_cm3": 8.3, "volume_Å3_per_atom": 17.01, "magnetic_order": "none", "dimensions_of_bonding": 3, "is_polar": true, "nearest_neighbours_Å": {"Zr–Ru": 2.78, "Sc–Ru": 2.81, "Zr–Rh": 2.82}, "neighbours": {"Sc": "4 Ru at 2.81 Å, 4 Rh at 2.82 Å, 2 Zr at 3.18 and 3.27 Å and 4 Sc at 3.25 Å", "Zr": "4 Ru at 2.78 Å, 4 Rh at 2.82 Å, 2 Sc at 3.18 and 3.27 Å and 4 Zr at 3.25 Å", "Ru": "4 Zr at 2.78 Å, 4 Sc at 2.81 Å, 2 Rh at 3.19 and 3.25 Å and 4 Ru at 3.25 Å", "Rh": "4 Zr at 2.82 Å, 4 Sc at 2.82 Å, 2 Ru at 3.19 and 3.25 Å and 4 Rh at 3.25 Å"}, "lowest_mixture_of_other_formulas": [{"formula": "ScRh", "space_group": "Pm-3m", "share_of_atoms": 0.5, "formation_energy_eV_per_atom": -1.075, "structure_is_from": "the Materials Project"}, {"formula": "ZrRu", "space_group": "Pm-3m", "share_of_atoms": 0.5, "formation_energy_eV_per_atom": -0.72, "structure_is_from": "the Materials Project"}], "energy_above_that_mixture_meV_per_atom": 29}, "structure": {"cell": {"a": 3.249, "c": 6.443}, "sites": [["Sc", "1a", 0, 0, 0], ["Zr", "1a", 0, 0, 0.4931], ["Ru", "1b", 0.5, 0.5, 0.2512], ["Rh", "1b", 0.5, 0.5, 0.7463]], "relaxed_in": "r²SCAN", "before_relaxation": {"source": "a calculated one from the Alexandria database", "space_group": "P4mm", "cell": {"a": 3.276, "c": 6.443}, "sites": [["Sc", "1a", 0, 0, 0], ["Zr", "1a", 0, 0, 0.4955], ["Ru", "1b", 0.5, 0.5, 0.2512], ["Rh", "1b", 0.5, 0.5, 0.7479]]}}, "notes_on_the_results": {"notes": ["The formation energy is relative to hcp Sc (ferromagnetic in r²SCAN, unlike the real metal; the moments lower that metal by about 40 meV per Sc atom), ω-Zr (lower in r²SCAN than its usual form), hcp Ru and fcc Rh.", "No lower state came from starting with parallel spins."]}, "run_times": {"relaxation_and_ground_state": ["The learned potential PET-MAD, first guess at the structure, which DFT may not use (4 atoms): 12 s on 4 vCPUs (AMD EPYC).", "r²SCAN single point, 4 runs (4 atoms): from 7 s (486 k-points, light settings) to 11 s (486 k-points, spin-polarised, light settings) on 4 vCPUs (AMD EPYC), summing to 38 s.", "r²SCAN relaxation (4 atoms, 512 k-points, 6 steps): 18 s on 4 vCPUs (AMD EPYC).", "r²SCAN relaxation (4 atoms, 3,150 k-points, 6 steps): 15 s on 16 vCPUs (AMD EPYC).", "r²SCAN single point with band energies (4 atoms, 648 k-points, bands at 269 k-points): 13 s on 4 vCPUs (AMD EPYC).", "Together these used 9.4 vCPU-minutes."]}}